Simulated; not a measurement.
{"formula": "RbPbPdF6", "space_group": "Imma", "property": "refractive index and optical absorption", "method": {"name": "r²SCAN by independent particles, moved to HSE06's gap, without excitons, local fields, phonons or spin–orbit coupling", "program": "dft", "known_error": "We have no test on magnets, and in our tests on 54 other crystals with direct gaps over 1.2 eV, it missed the refractive index measured below the gap by 3% on average."}, "notes": ["Spin–orbit coupling, which is left out, may change the gap and this spectrum.", "The onsets share the error of HSE06's gap. In our one test on a magnet of a 4d or 5d metal HSE06's gap was about 2 eV wider than the measured one, and in 44 magnetic insulators of 3d metals it missed by 0.7 eV on average.", "The remaining notes are on the crystal's structure and ground state.", "r²SCAN can choose the wrong magnetic order, or give one to a crystal that really has none."], "caution": "Some of these results are doubtful; see the notes after them.", "structure": {"cell": {"a": 7.856, "b": 8, "c": 10.213}, "sites": [["Rb", "4e", 0, 0.25, 0.6605], ["Pb", "4c", 0.25, 0.25, 0.25], ["Pd", "4a", 0, 0, 0], ["F", "4e", 0, 0.25, 0.0755], ["F", "4e", 0, 0.25, 0.3844], ["F", "16j", 0.1753, 0.0361, 0.8667]], "relaxed_in": "r²SCAN", "starting_structure": "a calculated one from the Alexandria database"}, "values": {"refractive_index_at_long_wavelengths": 1.72, "electronic_permittivity": 2.96, "refractive_index_at_589_nm": 1.8, "refractive_index_at_589_nm_by_polarisation": {"along a": 1.71, "along b": 1.95, "along c": 1.72}, "birefringence_at_long_wavelengths": 0.117, "birefringence_at_589_nm": 0.237, "abbe_number": 9.1, "onset_of_direct_absorption_at_1_per_μm_eV": 3.21, "onset_above_band_gap_eV": 0.18, "onset_of_direct_absorption_at_10_per_μm_eV": 3.24, "direct_absorption_at_589_nm_per_μm": 0, "efficiency_of_an_ideal_solar_cell_0.5_μm_thick_by_direct_absorption_percent": 2.6}, "ground_state": {"method": "r²SCAN", "program": "dft", "energy_above_hull_meV_per_atom": 37, "magnetic_order": "antiferromagnetic"}, "notes_on_the_results": {"notes": ["Every transition is moved up by 1.69 eV, which makes the least direct gap 3.03 eV, as in HSE06. That is also its band gap.", "The transition across r²SCAN's least direct gap is forbidden or nearly so: its Kane energy 2|p|²/m is under 0.01 eV. The first transition at that point whose mean Kane energy is 1 eV or more lies 0.25 eV higher.", "The polarisations' onsets lie close together: their spread, from where one reaches 1 per μm to where all do, is 0.06 eV.", "Up to 10 eV, the mean ε₂, smoothed by 0.1 eV, has peaks of 4.2 at 3.3 eV, 3.3 at 7.0 eV, 3.6 at 7.5 eV and 3.0 at 8.1 eV.", "Sunlight (AM1.5G) offers 1.7 mA/cm² above the band gap of 3.03 eV, of which a film 500 nm thick on a mirror, with no reflection at its front, absorbs 1.1. With only the radiative loss of a perfect absorber with that gap, a film's efficiency would be 2.6%. That is as uncertain as the absorption near the edge.", "The shift exceeds the gap that it corrects, so the strength of the absorption near the edge is uncertain. Where that absorption is strong, the index is uncertain too, even at long wavelengths. In a magnet one shift for all transitions is crude, and those within an ion's own shell, which colour many such crystals, are missing. With Pb, spin–orbit coupling could lower the edge by anything from almost nothing to about 1.2 eV, and no value from this spectrum is corrected for that. If p, d or f levels of Pb form a band edge, spin–orbit coupling mixes them, which can brighten a weak or forbidden transition, though not one that parity forbids.", "The remaining notes are on the crystal's structure and ground state.", "Without a U, the gap in r²SCAN of a compound with moments on an open d shell can be several times too narrow."]}, "run_times": {"this_property": ["HSE06 single point with band energies (36 atoms, 18 k-points, bands at 6 k-points, spin-polarised): 54 s on 32 vCPUs (Intel Xeon).", "r²SCAN single point with independent-particle optics (36 atoms, 72 k-points, 36-point k-mesh for the optics, 313 bands, k·p interpolation between the k-points, spin-polarised): 1.8 min on 16 vCPUs (Intel Xeon).", "r²SCAN single point with independent-particle optics (36 atoms, 72 k-points, 1 k-point for the optics, 69 empty bands, spin-polarised): 57 s on 16 vCPUs (AMD EPYC).", "Together these used 73 vCPU-minutes."]}}